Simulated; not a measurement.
{"formula": "LaRuPdGe2", "space_group": "I-4m2", "property": "orbital make-up of the electronic states", "method": {"name": "r²SCAN, with Löwdin's projections of the states", "program": "our DFT code", "known_error": "In our tests on 61 crystals, our DFT code and VASP agreed within 0.05 eV on a centre and 1 point on a share nine times in ten, but another choice of orbitals often changes a share by 10 to 60% of itself, and typically moves a centre by 0.1 eV, or by 0.3 for an early metal's d and 0.7 for a metal's p."}, "notes": ["Our DFT code projects the states on free atoms' orbitals, made orthogonal by Löwdin's method, and our own script averages over energy, so counts and shares are approximate.", "A shell's centre is the mean energy of the middle 80% of its filled states, over all its element's atoms, and its marks are the means around their 10% and 90% points. Its count includes its share of the bonds, so a formally empty shell has one too.", "Energies are from the Fermi level, and states are counted down to −12 eV, or −17 for La 5d, Ge 4s and Ge 4p. A shell may have gaps between its marks, so its centre is a mean and needn't be a level. Weight in a distant band can pull a mark far out, and the centre too.", "Densities of states are of both spins, and are converged to about 5%, except beside narrow peaks and in dips. Those at the Fermi level are averaged over about 0.1 eV, so beside a steep edge they take in its tail.", "The rest of the states lies in shells that aren't named, such as most elements' outer s, or in no orbital, as between the atoms. Most metals' empty p shells aren't projected on, so their neighbours' counts and shares take in part of that weight.", "The d shell of La is wide enough to take in part of the neighbours' states, so its weight in the filled states and at the Fermi level can be too high.", "The f shell of La is empty in the free atom, so its count is mixed in from other states, and its weight in the filled states and at the Fermi level depends much on the projection."], "structure": {"cell": {"a": 4.201, "c": 10.751}, "sites": [["La", "2a", 0, 0, 0], ["Ru", "2c", 0, 0.5, 0.25], ["Pd", "2d", 0, 0.5, 0.75], ["Ge", "4e", 0, 0, 0.3732]], "relaxed_in": "r²SCAN", "starting_structure": "a calculated one from the Alexandria database"}, "values": {"filled_shells": {"La 5d": {"electrons_per_atom": 2.1, "centre_eV": -2.73, "lower_mark_eV": -8.0, "upper_mark_eV": -0.3}, "La 4f": {"electrons_per_atom": 0.2, "centre_eV": -2.02, "lower_mark_eV": -5.5, "upper_mark_eV": -0.2}, "Ru 4d": {"electrons_per_atom": 7.4, "centre_eV": -2.43, "lower_mark_eV": -4.8, "upper_mark_eV": -0.9}, "Pd 4d": {"electrons_per_atom": 9.2, "centre_eV": -4.11, "lower_mark_eV": -5.5, "upper_mark_eV": -2.3}, "Ge 4s": {"electrons_per_atom": 1.3, "centre_eV": -9.29, "lower_mark_eV": -10.4, "upper_mark_eV": -4.5}, "Ge 4p": {"electrons_per_atom": 2.7, "centre_eV": -3.51, "lower_mark_eV": -5.8, "upper_mark_eV": -1.1}}, "states_at_the_fermi_level_per_eV_per_atom": 0.48, "mean_states_per_eV_per_atom_in_ranges_from_the_fermi_level": {"−1.5 to 0 eV": 0.55, "−0.3 to 0 eV": 0.43, "0 to 0.3 eV": 0.61, "0 to 1.5 eV": 0.57}, "shares_at_the_fermi_level_percent": {"Ru 4d": 31, "La 5d": 28, "Ge 4p": 19, "Pd 4d": 10, "La 4f": 4, "Ge 4s": 3, "the rest": 6}, "states_at_the_fermi_level_per_eV_per_atom_of_its_element": {"La 5d": 0.66, "La 4f": 0.084, "Ru 4d": 0.73, "Pd 4d": 0.23, "Ge 4s": 0.031, "Ge 4p": 0.23}}, "ground_state": {"method": "r²SCAN", "program": "our DFT code", "energy_above_hull_meV_per_atom": 43, "magnetic_order": "none"}, "notes_on_the_results": {"notes": ["Within 1.5 eV of the Fermi level the density of states, per eV and atom and averaged over about 0.1 eV, is highest (1.11) at the lower end of that range. Within 1.5 eV of the Fermi level it is lowest (0.25) at +1.40 eV."]}, "run_times": {"this_property": ["Our DFT code, r²SCAN single point with density of states (5 atoms, 9×9×9 k-mesh, 17×17×17 k-mesh for the density of states): 62 s on 4 vCPUs (AMD EPYC)."]}}